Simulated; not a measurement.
{"formula": "RhAsS", "space_group": "Pca2_1", "property": "relaxed structure and formation energy", "method": {"name": "r²SCAN", "program": "dft", "known_error": "On compounds other than oxides and halides in our tests, it missed measured formation enthalpies by 0.06 eV per atom and volumes by 1.6% on average. Its competing phases and elements may have used any of our builds. Put on one zero, their energies agreed within 0.13 meV per atom in nine of ten, but about one magnetic run in fifty ended in another state."}, "notes": ["A learned potential took the relaxation's first steps, and DFT finished it. No distortion of lower symmetry was looked for, except any that an order of spins or orbitals brings, so the crystal may be unstable against one.", "The hull is built from a list of measured and predicted phases of these elements, in the same method. Most of those were relaxed by a learned potential and then loosely by DFT, which in a few left the potential's cell as it was.", "In our tests the cohesive energies of 22 transition metals missed by 0.4 eV per atom on average, and a compound carries its elements' errors in proportion.", "The formation energy is relative to fcc Rh, black As (not its usual form) and orthorhombic S₈.", "The gap in r²SCAN is typically 20 to 30% too narrow, by our tests."], "values": {"formation_energy_eV_per_atom": -0.744, "energy_above_hull_meV_per_atom": 0, "cohesive_energy_eV_per_atom": 4.5, "band_gap_eV": 1.36, "gap_is_direct": false, "least_direct_gap_eV": 1.76, "density_g_per_cm3": 7.11, "volume_Å3_per_atom": 16.33, "magnetic_order": "none", "dimensions_of_bonding": 3, "is_polar": true, "nearest_neighbours_Å": {"As–S": 2.29, "Rh–S": 2.42}, "neighbours": {"Rh": "3 S (2 at 2.42 and 1 at 2.43 Å) and 3 As (1 at 2.43 and 2 at 2.44 Å) [RhS₃As₃ octahedron, angles 85 to 95°]", "As": "1 S at 2.29 Å and 3 Rh (1 at 2.43 and 2 at 2.44 Å)", "S": "1 As at 2.29 Å and 3 Rh (2 at 2.42 and 1 at 2.43 Å)"}, "lowest_mixture_of_other_formulas": [{"formula": "RhAs2", "space_group": "P2_1/c", "share_of_atoms": 0.5, "formation_energy_eV_per_atom": -0.568, "structure_is_from": "the Materials Project"}, {"formula": "RhS2", "space_group": "Pnma", "share_of_atoms": 0.5, "formation_energy_eV_per_atom": -0.568, "structure_is_by_analogy": true}], "energy_above_that_mixture_meV_per_atom": -176}, "measured": ["Measured on RhAsS (phase not stated): band gap 1.2 eV.", "Measured on RhAsS (pyrite-type derivative): density 7.22 g/cm³ (298 K, X-ray density).", "Measured on RhAsS (pyrite type, Pa-3): density 7.22 g/cm³ (298 K, X-ray density)."], "structure": {"cell": {"a": 5.808, "b": 5.818, "c": 5.8}, "sites": [["Rh", "4a", 0.0001, 0.2469, 0], ["As", "4a", 0.1145, 0.6339, 0.1146], ["S", "4a", 0.1133, 0.1366, 0.3875]], "relaxed_in": "r²SCAN", "before_relaxation": {"source": "a calculated one from the Open Quantum Materials Database", "space_group": "Pca2_1", "cell": {"a": 5.843, "b": 5.85, "c": 5.835}, "sites": [["Rh", "4a", 0.0014, 0.2454, 0], ["As", "4a", 0.1154, 0.6335, 0.1149], ["S", "4a", 0.1137, 0.1361, 0.3863]]}}, "notes_on_the_results": {"notes": ["Through its 3 S, Rh shares corners with 6 Rh (Rh–S–Rh 115°). That count leaves out As.", "Another structure of this formula, one from the Materials Project in space group P2_13, lies 7 meV per atom above the crystal.", "The relaxed crystal is itself among the listed phases, one built by analogy with a form of CoAsS.", "No moments survive from a start with parallel spins.", "The band gap is indirect, from a point near k = (0.4, 0.4, 0) to a point near k = (0.4, 0.5, 0.4). The least direct gap lies at a point near k = (0.38, 0.35, 0.16). Here k is in the reciprocal axes of the conventional cell."]}, "run_times": {"relaxation_and_ground_state": ["The learned potential PET-MAD, first guess at the structure, which DFT may not use (12 atoms): 9 s on 4 vCPUs (AMD EPYC).", "r²SCAN single point, 2 runs (12 atoms): 20 s (54 k-points, spin-polarised) and 21 s (200 k-points) on 4 vCPUs (AMD EPYC).", "r²SCAN relaxation (12 atoms, 54 k-points, 6 steps): 22 s on 4 vCPUs (AMD EPYC).", "r²SCAN single point with band energies, 3 runs (12 atoms, 54 k-points): from 19 s (bands at 30 k-points) to 24 s (bands at 84 k-points) on 4 vCPUs (AMD EPYC), summing to 64 s.", "Together these used 9.1 vCPU-minutes."]}}